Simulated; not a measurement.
{"formula": "Sn3(PO4)2", "space_group": "P2_1/c", "property": "spin–orbit splittings at the band edges", "method": {"name": "r²SCAN with spin–orbit coupling", "program": "dft", "known_error": "In our tests on 11 semiconductors with no atom heavier than tellurium, r²SCAN's split-off energies were typically 5% under the measured ones (in Carrier and Wei, arXiv:cond-mat/0403409), while its gaps are usually too narrow, and its spin splittings have had only one test against measurement (Sakano et al., arXiv:1205.3005)."}, "notes": ["The bands, and so the gap, were made self-consistent with spin–orbit coupling, with no atom moved.", "The crystal has an inversion, which with time reversal keeps every level twofold, so no band's spins are split.", "Coordinates of k are in the reciprocal axes of the conventional cell.", "The remaining notes are on the crystal's structure and ground state.", "The gap in r²SCAN is typically 20 to 30% too narrow, by our tests."], "structure": {"cell": {"a": 11.161, "b": 4.864, "c": 16.607, "beta": 93.48}, "sites": [["Sn", "4e", 0.0242, 0.2188, 0.3654], ["Sn", "4e", 0.3021, 0.7535, 0.7849], ["Sn", "4e", 0.3563, 0.1278, 0.5368], ["P", "4e", 0.1493, 0.694, 0.4753], ["P", "4e", 0.4775, 0.2197, 0.8515], ["O", "4e", 0.0529, 0.6722, 0.9178], ["O", "4e", 0.1241, 0.7353, 0.5644], ["O", "4e", 0.1505, 0.1165, 0.9542], ["O", "4e", 0.2751, 0.6872, 0.9623], ["O", "4e", 0.3713, 0.1473, 0.3031], ["O", "4e", 0.4, 0.7053, 0.179], ["O", "4e", 0.4556, 0.5917, 0.3513], ["O", "4e", 0.4858, 0.1703, 0.4403]], "relaxed_in": "r²SCAN", "starting_structure": "a measured one from the Crystallography Open Database"}, "values": {"r²SCAN_gap_without_the_coupling_eV": 3.75, "r²SCAN_gap_with_the_coupling_eV": 3.74, "valence_top_at": "near k = (0.25, 0, 0)", "conduction_bottom_at": "near k = (0.5, 0.42, 0)", "valence_spin_splitting_meV": 0, "valence_spin_splitting_coefficient_α_eV_Å": 0, "conduction_spin_splitting_meV": 0, "conduction_spin_splitting_coefficient_α_eV_Å": 0}, "ground_state": {"method": "r²SCAN", "program": "dft", "energy_above_hull_meV_per_atom": 0, "magnetic_order": "none"}, "notes_on_the_results": {"notes": ["Without the coupling, neither edge is a threefold level that lies clear of the other bands, so no split-off energy is given.", "The remaining notes are on the crystal's structure and ground state.", "An estimate puts this formula's other structure higher. It rests on a stored DFT result in the DFT code's r²SCAN+rVV10, shifted by a fit to the scale of the DFT code's r²SCAN. Only the shift depends on a structure that a learned potential relaxed."]}, "run_times": {"this_property": ["r²SCAN+SOC single point with band energies (52 atoms, 12 k-points, with a search for the band edges over many further k-points): 55 s on 16 vCPUs (AMD EPYC)."]}}